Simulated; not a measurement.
{"formula": "Ba6Ge2NF", "space_group": "P2_1/c", "property": "band gap under pressure", "method": {"name": "r²SCAN+rVV10, from cells of slightly less and more volume with the shape and atoms relaxed, at 0 K", "program": "dft", "known_error": "In our tests of r²SCAN on nine mostly stiff crystals without moments, the gap's dE/d ln V was on average 1.0 eV from the measured one and its dE/dP 7 meV per GPa, though a soft crystal's error per GPa can be many times that."}, "caution": "The crystal's structure or ground state is in some doubt; see the notes after the results.", "structure": {"cell": {"a": 7.577, "b": 7.711, "c": 13.216, "beta": 125.01}, "sites": [["Ba", "4e", 0.1605, 0.2179, 0.4588], ["Ba", "4e", 0.2384, 0.7038, 0.4569], ["Ba", "4e", 0.3227, 0.0188, 0.242], ["Ge", "4e", 0.2369, 0.0403, 0.7496], ["N", "2a", 0, 0, 0], ["F", "2d", 0.5, 0, 0.5]], "relaxed_in": "r²SCAN+rVV10", "starting_structure": "a calculated one from the Alexandria database"}, "values": {"gap_slope_with_pressure_meV_per_GPa": -47.2, "gap_slope_with_log_volume_eV": 1.65, "least_direct_gap_slope_with_log_volume_eV": 1.94, "hydrostatic_bulk_modulus_GPa": 34.9}, "ground_state": {"method": "r²SCAN+rVV10", "program": "dft", "energy_above_hull_meV_per_atom": 0, "band_gap_eV": 0.6, "magnetic_order": "none"}, "notes_on_the_results": {"notes": ["With 2% less and more volume (steps of 0.02 in ln V), and the shape and atoms relaxed, the pressure changes by +0.73 and −0.67 GPa, which is a bulk modulus of 34.9 GPa. Each 1% of volume changes a by 0.26%, b by 0.41% and c by 0.29%, and the angles too.", "The r²SCAN+rVV10 gap changes by −33 meV when squeezed and by +33 meV when stretched, so dE/d ln V is 1.65 eV and dE/dP is −47.2 meV per GPa.", "The least direct gap changes by −39 meV when squeezed and by +38 meV when stretched, so its dE/d ln V is 1.94 eV and its dE/dP is −55.5 meV per GPa.", "The remaining notes are on the crystal's structure and ground state.", "At its size, the gap in r²SCAN+rVV10 is typically 20 to 40% too narrow, by our tests, and can be under half the real one."]}, "run_times": {"this_property": ["r²SCAN+rVV10 relaxation in a fixed cell, 7 runs (20 atoms, 72 k-points): from 22 s (1 step) to 41 s (4 steps) on 16 vCPUs (AMD EPYC), summing to 3.7 min.", "r²SCAN+rVV10 single point with band energies, 3 runs (20 atoms, 36 k-points): from 17 s (bands at 39 k-points) to 20 s (bands at 40 k-points) on 16 vCPUs (AMD EPYC), summing to 56 s.", "Together these used 74 vCPU-minutes."]}}